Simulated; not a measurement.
{"formula": "SmCuW2O8", "space_group": "P-1", "property": "elastic stiffness", "method": {"name": "r²SCAN, from the stresses under strains of about 1% with the atoms relaxed, at 0 K", "program": "our DFT code", "known_error": "In our tests of r²SCAN on semiconductors and insulators without moments, the bulk modulus was typically 6% from the measured one (167 crystals), and the shear modulus 4%, mostly too high (57)."}, "notes": ["The constants are the independent ones, in Voigt's notation, with x along a and y in the plane of a and b.", "The first three moduli are a polycrystal's, as Hill's means of Reuss's and Voigt's bounds, and they give the sound speeds and the Debye temperature. The hydrostatic bulk modulus is a single crystal's, in the limit of zero pressure. The minimum conductivity is Cahill's estimate of what vibrations alone would carry in the same solid fully disordered, at high temperature, and isn't the crystal's.", "An elastically stable crystal can still have unstable vibrations.", "With 4f held in the core, any softening from those electrons' order or their response to a strain is left out. In our tests on 19 such crystals of trivalent lanthanides, eight of them elements, the bulk modulus was typically 4% from the measured one.", "The values leave out spin–orbit coupling.", "The remaining notes are on the crystal's structure and ground state.", "Sm is calculated as trivalent, with its 4f electrons held in the core, so their moment and levels are left out. Its PAW file is pslibrary's, regenerated with an added f projector that was set by agreement with VASP.", "r²SCAN binds monovalent Cu in oxides too weakly against divalent Cu and the metal, by about 0.1 eV for each Cu atom in our test against measurement. So it makes Cu₂O unstable against CuO and Cu, though the real one is stable. Sm's empty 4f level may really lie below the conduction band, and narrow the gap.", "r²SCAN puts Cu's and Ag's filled d levels too high, so such a compound's gap is typically 0.8 to 1.5 eV too narrow, and can close.", "The ground state's values with spin–orbit coupling are our DFT code's without it, plus the changes that VASP finds in r²SCAN, since our DFT code can't add it with our PAW files that hold 4f electrons in the core."], "values": {"bulk_modulus_GPa": 104, "shear_modulus_GPa": 45.1, "young_modulus_GPa": 118, "poisson_ratio": 0.31, "elastically_stable": true, "elastic_constants_GPa": {"C11": 230, "C12": 95.5, "C13": 87.6, "C22": 171, "C23": 50.8, "C33": 136, "C44": 47.7, "C55": 44.1, "C66": 41.6, "C14": 10.0, "C15": 18.1, "C16": 17.0, "C24": 8.7, "C25": 2.4, "C26": 3.8, "C34": 2.6, "C35": -0.5, "C36": 16.7, "C45": 7.6, "C46": -2.1, "C56": 0.8}, "density_g_per_cm3": 7.58, "hydrostatic_bulk_modulus_GPa": 95.8, "bulk_modulus_bounds_GPa": [95.8, 112], "shear_modulus_bounds_GPa": [43.3, 46.9], "universal_anisotropy_index": 0.58, "bulk_over_shear_modulus": 2.3, "young_moduli_along_x_y_z_GPa": [140, 128, 97.3], "linear_compressibilities_along_x_y_z_per_TPa": [0.88, 3.77, 5.78], "longitudinal_sound_speed_km_per_s": 4.65, "transverse_sound_speed_km_per_s": 2.44, "mean_sound_speed_km_per_s": 2.73, "debye_temperature_K": 346, "minimum_lattice_thermal_conductivity_W_per_m_K": 0.96}, "structure": {"cell": {"a": 7.164, "b": 7.343, "c": 7.465, "alpha": 115.18, "beta": 115.29, "gamma": 91.39}, "sites": [["Sm", "2i", 0.1775, 0.2827, 0.4528], ["Cu", "2i", 0.2258, 0.6869, -0.0324], ["W", "2i", 0.2714, 0.3006, 0.0327], ["W", "2i", 0.3526, 0.8965, 0.6998], ["O", "2i", 0.0565, 0.3118, 0.1004], ["O", "2i", 0.1446, 0.9909, 0.8019], ["O", "2i", 0.1771, 0.6393, 0.5521], ["O", "2i", 0.1918, 0.3638, 0.8074], ["O", "2i", 0.2851, 0.9864, 0.5033], ["O", "2i", 0.39, 0.1722, 0.263], ["O", "2i", 0.4672, 0.5352, 0.2639], ["O", "2i", 0.4832, 0.8269, 0.0138]], "relaxed_in": "r²SCAN", "starting_structure": "a measured one from the Crystallography Open Database"}, "ground_state": {"method": "r²SCAN", "program": "our DFT code", "energy_above_hull_meV_per_atom": 20, "magnetic_order_without_4f_moments": "none"}, "run_times": {"this_property": ["Our DFT code, r²SCAN relaxation in a fixed cell for the elastic constants, 13 runs (24 atoms, 4×4×4 k-mesh): from 47 s (3 steps) to 4.3 min (6 steps) on 4 vCPUs, summing to 33 min."]}}